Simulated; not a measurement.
{"series": "Ions by the loss of H from MH(NHMe)3, in the gas", "what_changes": "the central atom, M", "about": "These values are gathered from the members' own records, and the series may have further members that aren't given here. A pair of members is compared in the methods that have both. The methods disagree on it if two put it in opposite orders, each by more than any stated margin, and it's otherwise too close to tell if one is within that margin. Signs are counted likewise. A percentage is null where the mean size is within the margin. Agreement between methods doesn't show that they're right.", "quantities": [{"quantity": "the threshold at 0 K of dissociative attachment, with the electron on what is lost, in eV", "methods_and_checks": ["A threshold is the least energy that an electron has to bring for the parts at rest, with no barrier or resonance calculated, and a negative one means that the step gives out energy. Single points in PySCF, in a triple-zeta basis with diffuse functions (quadruple zeta for CCSD(T)), on ωB97X-D3(BJ) structures, with a shared spin–orbit shift and, unless the value is vertical, zero-point energy. A member may never have been made. Each ion has the lowest form that any start reached. Other isomers weren't searched for, and may lie lower. Thresholds of attachment aren't checked against measurements."], "members": [{"member": "e⁻ + TiH(NHMe)3 → Ti(NHMe)3 + H⁻", "ωB97M-V": 1.91, "PBE0-D3(BJ)": 2.02, "r²SCAN-D4": 2.12, "B2GP-PLYP-D3(BJ)": 2.3, "CCSD(T)": 2.16}, {"member": "e⁻ + ZrH(NHMe)3 → Zr(NHMe)3 + H⁻", "ωB97M-V": 2.46, "PBE0-D3(BJ)": 2.42, "r²SCAN-D4": 2.37, "B2GP-PLYP-D3(BJ)": 2.62, "CCSD(T)": 2.46}, {"member": "e⁻ + VH(NHMe)3 → V(NHMe)3 + H⁻", "ωB97M-V": 1.61, "PBE0-D3(BJ)": 1.74, "r²SCAN-D4": 1.89, "B2GP-PLYP-D3(BJ)": 2.07, "CCSD(T)": 1.86}], "agreement": {"margin": 0.05, "all methods": {"on_each_member's_sign": {"agree": 3, "disagree": 0}, "on_each_pair's_order": {"agree": 3, "disagree": 0}}, "PBE0-D3(BJ) against ωB97M-V": {"on_each_member's_sign": {"agree": 3, "disagree": 0}, "on_each_pair's_order": {"agree": 3, "disagree": 0}, "mean_difference": 0.0667, "mean_absolute_difference_as_percent_of_the_mean_size": 4.7, "mean_absolute_difference_in_changes_between_members_as_percent_of_their_mean_size": 20.0}, "r²SCAN-D4 against ωB97M-V": {"on_each_member's_sign": {"agree": 3, "disagree": 0}, "on_each_pair's_order": {"agree": 3, "disagree": 0}, "mean_difference": 0.133, "mean_absolute_difference_as_percent_of_the_mean_size": 9.7, "mean_absolute_difference_in_changes_between_members_as_percent_of_their_mean_size": 43.5}, "B2GP-PLYP-D3(BJ) against ωB97M-V": {"on_each_member's_sign": {"agree": 3, "disagree": 0}, "on_each_pair's_order": {"agree": 3, "disagree": 0}, "mean_difference": 0.337, "mean_absolute_difference_as_percent_of_the_mean_size": 16.9, "mean_absolute_difference_in_changes_between_members_as_percent_of_their_mean_size": 35.3}, "CCSD(T) against ωB97M-V": {"on_each_member's_sign": {"agree": 3, "disagree": 0}, "on_each_pair's_order": {"agree": 3, "disagree": 0}, "mean_difference": 0.167, "mean_absolute_difference_as_percent_of_the_mean_size": 8.4, "mean_absolute_difference_in_changes_between_members_as_percent_of_their_mean_size": 29.4}}}, {"quantity": "the threshold at 0 K of dissociative ionisation, in eV", "methods_and_checks": ["A threshold is the least energy that an electron has to bring for the parts at rest, with no barrier or resonance calculated, and a negative one means that the step gives out energy. Single points in PySCF, in a triple-zeta basis with diffuse functions (quadruple zeta for CCSD(T)), on ωB97X-D3(BJ) structures, with a shared spin–orbit shift and, unless the value is vertical, zero-point energy. A member may never have been made. Each ion has the lowest form that any start reached. Other isomers weren't searched for, and may lie lower. The check that follows covers only the members that are marked as within it. On 16 measured thresholds of dissociative ionisation (of halomethanes, three hydrides and three carbonyls), ωB97M-V is off by a mean of 0.25 eV (2.1%), which passes the limit of 3% that was set beforehand, as do its trends."], "members": [{"member": "e⁻ + TiH(NHMe)3 → Ti(NHMe)3⁺ + H + 2 e⁻", "ωB97M-V": 8.61, "PBE0-D3(BJ)": 8.41, "r²SCAN-D4": 8.44, "B2GP-PLYP-D3(BJ)": 8.41, "CCSD(T)": 8.66}, {"member": "e⁻ + ZrH(NHMe)3 → Zr(NHMe)3⁺ + H + 2 e⁻", "ωB97M-V": 8.57, "PBE0-D3(BJ)": 8.36, "r²SCAN-D4": 8.41, "B2GP-PLYP-D3(BJ)": 8.44, "CCSD(T)": 8.59}, {"member": "e⁻ + VH(NHMe)3 → V(NHMe)3⁺ + H + 2 e⁻", "ωB97M-V": 8.71, "PBE0-D3(BJ)": 8.5, "r²SCAN-D4": 8.42, "B2GP-PLYP-D3(BJ)": 8.44, "CCSD(T)": 8.61}], "agreement": {"margin": 0.05, "all methods": {"on_each_member's_sign": {"agree": 3, "disagree": 0}, "on_each_pair's_order": {"agree": 0, "disagree": 0, "too_close_to_tell": 3}}, "PBE0-D3(BJ) against ωB97M-V": {"on_each_member's_sign": {"agree": 3, "disagree": 0}, "on_each_pair's_order": {"agree": 2, "disagree": 0, "too_close_to_tell": 1}, "mean_difference": -0.207, "mean_absolute_difference_as_percent_of_the_mean_size": 2.4, "mean_absolute_difference_in_changes_between_members_as_percent_of_their_mean_size": 7.1}, "r²SCAN-D4 against ωB97M-V": {"on_each_member's_sign": {"agree": 3, "disagree": 0}, "on_each_pair's_order": {"agree": 0, "disagree": 0, "too_close_to_tell": 3}, "mean_difference": -0.207, "mean_absolute_difference_as_percent_of_the_mean_size": 2.4, "mean_absolute_difference_in_changes_between_members_as_percent_of_their_mean_size": 92.9}, "B2GP-PLYP-D3(BJ) against ωB97M-V": {"on_each_member's_sign": {"agree": 3, "disagree": 0}, "on_each_pair's_order": {"agree": 0, "disagree": 0, "too_close_to_tell": 3}, "mean_difference": -0.2, "mean_absolute_difference_as_percent_of_the_mean_size": 2.3, "mean_absolute_difference_in_changes_between_members_as_percent_of_their_mean_size": 100.0}, "CCSD(T) against ωB97M-V": {"on_each_member's_sign": {"agree": 3, "disagree": 0}, "on_each_pair's_order": {"agree": 0, "disagree": 0, "too_close_to_tell": 3}, "mean_difference": -0.01, "mean_absolute_difference_as_percent_of_the_mean_size": 0.7, "mean_absolute_difference_in_changes_between_members_as_percent_of_their_mean_size": 107.1}}}, {"quantity": "the threshold at 0 K of dissociative attachment, with the electron on what remains, in eV", "methods_and_checks": ["A threshold is the least energy that an electron has to bring for the parts at rest, with no barrier or resonance calculated, and a negative one means that the step gives out energy. Single points in PySCF, in a triple-zeta basis with diffuse functions (quadruple zeta for CCSD(T)), on ωB97X-D3(BJ) structures, with a shared spin–orbit shift and, unless the value is vertical, zero-point energy. A member may never have been made. Each ion has the lowest form that any start reached. Other isomers weren't searched for, and may lie lower. Thresholds of attachment aren't checked against measurements."], "members": [{"member": "e⁻ + TiH(NHMe)3 → Ti(NHMe)3⁻ + H", "note": "The singlet of Ti(NHMe)3⁻ lies too close to its triplet to be sure of its spin.", "ωB97M-V": 2.81, "PBE0-D3(BJ)": 2.7, "r²SCAN-D4": 2.95, "B2GP-PLYP-D3(BJ)": 2.99, "CCSD(T)": 3.02}, {"member": "e⁻ + ZrH(NHMe)3 → Zr(NHMe)3⁻ + H", "ωB97M-V": 3.12, "PBE0-D3(BJ)": 2.96, "r²SCAN-D4": 3.02, "B2GP-PLYP-D3(BJ)": 2.94, "CCSD(T)": 2.88}, {"member": "e⁻ + VH(NHMe)3 → V(NHMe)3⁻ + H", "note": "CCSD(T) is unsure, since its triples move it by 0.67 eV for this value.", "ωB97M-V": 1.89, "PBE0-D3(BJ)": 1.91, "r²SCAN-D4": 2.31, "B2GP-PLYP-D3(BJ)": 2.21, "CCSD(T)": 2.23}], "agreement": {"margin": 0.05, "all methods": {"on_each_member's_sign": {"agree": 3, "disagree": 0}, "on_each_pair's_order": {"agree": 2, "disagree": 1}}, "PBE0-D3(BJ) against ωB97M-V": {"on_each_member's_sign": {"agree": 3, "disagree": 0}, "on_each_pair's_order": {"agree": 3, "disagree": 0}, "mean_difference": -0.0833, "mean_absolute_difference_as_percent_of_the_mean_size": 3.7, "mean_absolute_difference_in_changes_between_members_as_percent_of_their_mean_size": 14.6}, "r²SCAN-D4 against ωB97M-V": {"on_each_member's_sign": {"agree": 3, "disagree": 0}, "on_each_pair's_order": {"agree": 3, "disagree": 0}, "mean_difference": 0.153, "mean_absolute_difference_as_percent_of_the_mean_size": 8.4, "mean_absolute_difference_in_changes_between_members_as_percent_of_their_mean_size": 42.3}, "B2GP-PLYP-D3(BJ) against ωB97M-V": {"on_each_member's_sign": {"agree": 3, "disagree": 0}, "on_each_pair's_order": {"agree": 2, "disagree": 0, "too_close_to_tell": 1}, "mean_difference": 0.107, "mean_absolute_difference_as_percent_of_the_mean_size": 8.7, "mean_absolute_difference_in_changes_between_members_as_percent_of_their_mean_size": 40.7}, "CCSD(T) against ωB97M-V": {"on_each_member's_sign": {"agree": 3, "disagree": 0}, "on_each_pair's_order": {"agree": 2, "disagree": 1}, "mean_difference": 0.103, "mean_absolute_difference_as_percent_of_the_mean_size": 10.1, "mean_absolute_difference_in_changes_between_members_as_percent_of_their_mean_size": 47.2}}}]}